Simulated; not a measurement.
{"formula": "CoSe", "space_group": "P6_3/mmc", "property": "Raman spectrum", "method": {"name": "harmonic modes at Γ, from force constants by displacements in r²SCAN", "program": "The DFT code, with our own scripts for the modes and their symmetries", "known_error": "In our tests on 8 metals, half of 23 measured Raman lines were met within 2.1%, but three were 13 to 15% off."}, "notes": ["The lines' areas aren't calculated.", "Scattering by magnons is left out.", "The k-points can move a metal's low modes far: in our tests a denser mesh raised one by half in one metal, and made a large imaginary one real in another.", "The remaining notes are on the crystal's structure and ground state.", "A real form can lie above another if it is made at high pressure or temperature. DFT can also misrank two forms, as r²SCAN puts rutile above anatase, and hcp Co above bcc.", "A non-collinear magnetic order, of which none was calculated, may be lower.", "Without a U, r²SCAN can turn an insulating sulfide or selenide with moments into a metal, as r²SCAN did GaV₄S₈ in our tests, though most such metals had no gap in HSE06 either.", "r²SCAN can give a metal moments that are too large, or that the real one lacks, and can choose the wrong order."], "caution": "Some of these results are doubtful; see the notes after them.", "structure": {"cell": {"a": 3.737, "c": 5.175}, "sites": [["Co", "2a", 0, 0, 0], ["Se", "2c", "1/3", "2/3", 0.25]], "relaxed_in": "r²SCAN", "starting_structure": "a calculated one from the Materials Project"}, "values": {"lines_allowed_by_symmetry": 1, "strongest_line_cm-1": 157, "strongest_line_percent_of_area": null, "strongest_line_efficiency_1e-9_per_cm_per_sr": null, "total_efficiency_1e-9_per_cm_per_sr": null, "lines": [{"frequency_cm-1": 157, "symmetry": "E2g", "kinetic_energy_and_motion": "Se 100%"}], "optical_modes_by_where_symmetry_allows_them": {"Raman": "E2g", "infrared": "A2u + E1u", "neither Raman nor infrared": "B1g + B2u + E2u"}}, "ground_state": {"method": "r²SCAN", "program": "dft", "energy_above_hull_meV_per_atom": 85, "magnetic_order": "ferromagnetic"}, "notes_on_the_results": {"notes": ["In r²SCAN the crystal has no gap, so any laser would be in resonance.", "A separate calculation of its harmonic spectrum, by frozen waves, found no imaginary mode at its own wavevectors.", "The remaining notes are on the crystal's structure and ground state.", "The crystal lies 85 meV per atom above another structure of this formula, one built by analogy with a form of MnSe, in space group F-43m."]}, "run_times": {"this_property": ["r²SCAN finite-difference Γ-point phonons with their ground state (4 atoms, 3,900 k-points, spin-polarised): 2.1 min on 16 vCPUs (AMD EPYC)."]}}